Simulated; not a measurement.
{"formula": "Nb0.5Ta0.5S2", "space_group": "P6_3/mmc", "property": "random alloy", "of": {"alloy": "Nb1-xTaxS2", "x": 0.5}, "method": {"name": "r²SCAN+rVV10 on a special quasirandom cell of 48 atoms, at 0 K and without the entropy of mixing; the gap is HSE06's without spin–orbit coupling, from that cell's highest filled level to its lowest empty one", "program": "The DFT code, and icet 4.0 for the arrangement", "known_error": "We have no test on such magnets, and in our tests on 44 magnetic insulators of 3d metals HSE06 missed the measured gap by 0.7 eV on average."}, "notes": ["The gap is that of one small arrangement, whose outermost levels may lie on a few atoms, so it can differ in a larger cell.", "Without a U, r²SCAN's gap in a compound with moments on an open d shell can be several times too narrow, or missing.", "HSE06 can hold up the moments of an open d shell, and open a false gap in a compound that is really a metal, or make a real gap far too wide.", "r²SCAN+rVV10 can choose the wrong magnetic order for an end member, or give one to a crystal that really has none.", "Spin–orbit coupling is left out, though it is strong on Ta, and can change or remove the moments, and with them the order and any gap.", "The distances are means over each shared site's 6 nearest atoms.", "The formation energy is relative to bcc Nb, bcc Ta and orthorhombic S₈."], "structure": {"cell": {"a": 3.333, "c": 12.2}, "sites": [[{"Nb": 0.5, "Ta": 0.5}, "2b", 0, 0, 0.25], ["S", "4f", "1/3", "2/3", 0.1223]], "relaxed_in": "r²SCAN+rVV10", "starting_structure": "one between the relaxed NbS2 and TaS2, both begun in the structure of NbS2, which is a calculated one from the Materials Project"}, "values": {"band_gap_eV": 0.5, "mixing_energy_meV_per_atom": -4.1, "interaction_parameter_eV_per_shared_site": -0.049, "formation_energy_eV_per_atom": -1.222, "net_spin_moment_μB_per_atom": 0.0, "mean_sizes_of_spin_moments_in_atomic_spheres_μB": {"Nb": 0.29, "Ta": 0.19}, "density_g_per_cm3": 5.69, "volume_Å3_per_atom": 19.57, "volume_above_vegards_law_percent": 0.2, "mean_nearest_neighbour_distances_Å": {"Nb–S": 2.48, "Ta–S": 2.47}}, "ground_state": {"method": "r²SCAN+rVV10", "program": "dft", "energy_above_hull_meV_per_atom": 0}, "notes_on_the_results": {"notes": ["By a learned potential, NbS2 would distort in this structure and gain 2 meV per atom. Its energy and volume leave that out, while the alloy's cell was free to distort, so the mixing energy may be too low, and the departure from Vegard's law may be the distortion's.", "By a learned potential, TaS2 would distort in this structure and gain 5 meV per atom. Its energy and volume leave that out, while the alloy's cell was free to distort, so the mixing energy may be too low, and the departure from Vegard's law may be the distortion's.", "The cell's spins were started in the antiferromagnetic order that was found for NbS2. Another cell, which was started in TaS2's order, gave a mixing energy of −1.0 meV per atom, at x = 0.5. No other start was tried, so a lower state may exist, and a real alloy's spins may be disordered. The mixing energy is taken from each end member's own lowest state, which for TaS2 is ferromagnetic.", "NbS2 has no spin on some or all of the sites of Ta, whose spins were started in both directions, which needn't be their own order.", "The structure is the supercell's average, in NbS2's symmetry, and the atoms lie up to 0.02 Å from its sites. A learned potential took the relaxation's first steps, and DFT finished it.", "Another structure of this formula, one from our own calculations in space group Pm, is level with the crystal, and has nearly the same volume."]}, "run_times": {"this_property": ["r²SCAN+rVV10 single point, 4 runs (6 atoms): from 3 s (576 k-points, light settings) to 7 s (576 k-points, spin-polarised, light settings) on 4 vCPUs (AMD EPYC), summing to 19 s.", "r²SCAN+rVV10 single point, 8 runs (spin-polarised, light settings): from 4 s (12 atoms, 288 k-points) to 16 s (24 atoms, 144 k-points) on 16 vCPUs (AMD EPYC), summing to 69 s.", "r²SCAN+rVV10 relaxation, 5 runs (spin-polarised): from 6 s (6 atoms, 363 k-points, 7 steps) to 32 s (24 atoms, 256 k-points, 4 steps) on 16 vCPUs (AMD EPYC), summing to 69 s.", "r²SCAN+rVV10 single point with band energies, 3 runs (24 atoms, 256 k-points, spin-polarised): from 16 s (bands at 14 k-points) to 26 s (bands at 62 k-points) on 16 vCPUs (AMD EPYC), summing to 60 s.", "The learned potential PET-MAD, first guess at the structure, which DFT may not use (6 atoms): 10 s on 4 vCPUs (AMD EPYC).", "r²SCAN+rVV10 single point, 4 runs (6 atoms): from 6 s (576 k-points, light settings) to 18 s (576 k-points, spin-polarised, light settings) on 4 vCPUs (AMD EPYC), summing to 42 s.", "r²SCAN+rVV10 single point, 8 runs (spin-polarised): from 7 s (12 atoms, 288 k-points, light settings) to 6.0 min (60 atoms, 96 k-points) on 16 vCPUs, summing to 14 min.", "r²SCAN+rVV10 relaxation, 6 runs (spin-polarised): from 8 s (6 atoms, 363 k-points, 7 steps) to 3.4 min (48 atoms, 54 k-points, 5 steps) on 16 vCPUs (AMD EPYC), summing to 7.3 min.", "r²SCAN+rVV10 single point with band energies, 6 runs (spin-polarised): from 9 s (6 atoms, 900 k-points, bands at 28 k-points) to 11 min (48 atoms, 120 k-points, bands at 69 k-points) on 16 vCPUs (AMD EPYC), summing to 30 min.", "The learned potential PET-OMat, relaxations of the shaken end members, with the choice of their supercell, 2 runs: 67 s (60 atoms) and 3.7 min (48 atoms) on 4 vCPUs (AMD EPYC).", "icet and the learned potential PET-OMat, search for a special quasirandom structure, and its relaxation to start DFT from, 2 runs: 65 s (60 atoms) and 1.7 min (48 atoms) on 4 vCPUs (AMD EPYC).", "r²SCAN+rVV10 relaxation, unconverged, 2 runs (spin-polarised): 13 min (48 atoms, 54 k-points, 6 steps) and 14 min (60 atoms, 45 k-points, 7 steps) on 16 vCPUs.", "HSE06 single point with band energies, 3 runs (48 atoms, 6 k-points, spin-polarised): from 1.8 min (bands at 3 k-points) to 4.4 min (bands at 15 k-points) on 32 vCPUs (AMD EPYC), summing to 10 min.", "PBEsol+U single point (48 atoms, 4 k-points, spin-polarised): 38 s on 4 vCPUs (AMD EPYC).", "HSE06 single point (48 atoms, 6 k-points, spin-polarised): 68 s on 32 vCPUs (AMD EPYC).", "Together these used 28 vCPU-hours.", "Its runs, timed or not, include those on its pure end members."]}}